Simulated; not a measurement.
{"material": "amorphous Sc₀.₆Y₀.₄O₁.₅ on GaN", "family": "amorphous insulators on GaN and silicon carbide", "design": {"channel": "GaN", "host": "Sc", "guest": "Y", "share": 0.4, "nitrogen": 0}, "what": "one periodic stack of amorphous Sc₀.₆Y₀.₄O₁.₅ and GaN(0001), with two interfaces", "formula": "Ga120Sc25Y17H18N120O72", "method": "Quenched from the melt with the learned potential PET-MAD, and partly relaxed in r²SCAN with the channel's inner planes held. The barriers use this stack's line-up, HSE06 edges for the channel, and dielectric-dependent PBE0 edges for the vibrating glass. The channel is two mirrored halves, whose backs are capped with hydrogen and face each other across a gap.", "check_against_measurements": {"summary": "Barriers for holes were compared with 18 photoemission values from three groups, mostly of simple oxides on GaN. A change of insulator within one group's values was 0.63 eV off, against 1.03 eV for predicting no change, but among the metal oxides alone it was hardly better than predicting no change. Barriers for electrons failed the same check (1.6 eV off, no better than no change), and oxynitrides, the interface's own dipole and the other properties are unchecked.", "properties": {"barrier for holes": {"bar": "missed, with an error in a change of 0.63 eV, where 0.5 was allowed and predicting no change gives 1.03", "least_change_taken_as_resolved": "0.65 eV"}}, "failed": {"barrier for electrons": "an error in a change of 1.63 eV, against a bar of 0.50 and 1.60 for predicting no change"}}, "known_limit": "Against 12 measured cases on GaN and SiC, ten of this method's conduction edges were within about 0.8 eV, as often high as low. MgO's was about 3 eV too low, and that of an oxide of Al and Ti 1.5 eV too high. So a change in the barrier for electrons between insulators was no better than predicting none.", "caveats": ["By our own rule, a cell is partly crystallised if its cations' strongest Bragg peak is over half a perfect crystal's. Glassy ones have 0.15 to 0.4 of it, and some lie between.", "The hybrid's gaps of these glasses can miss those of real films by about 2 eV either way. Silica's is 9.9 eV against a measured 8.9 (Afanas'ev and Stesmans, 2000), and MgO's barriers on GaN are 2.3 eV for holes and 0.1 for electrons, against a measured 1.2 and 2.8 (Supardan and colleagues, 2019)."], "quench_ps": 13.8, "partly_crystallised": false, "strongest_bragg_peak_of_the_cations": 0.298, "barriers_ev": {"electrons": 1.53, "holes": 1.126}, "r2scan_gap_at_one_k_point_ev": 2.229, "largest_force_left_ev_angstrom": 0.117, "structure_from_learned_potential": {"lattice_angstrom": [[9.567, 5.524, 0.0], [-9.567, 5.524, 0.0], [0.0, 0.0, 45.84]], "sites_fractional": [["Ga", 0.0001, 0.5051, 0.6171], ["Ga", 0.1704, 0.8369, 0.6115], ["Ga", 0.9997, 0.9971, 0.6137], ["Ga", 0.1657, 0.3352, 0.6139], ["Ga", 0.3319, 0.6646, 0.6115], ["Ga", 0.334, 0.1672, 0.6047], ["Ga", 0.4982, 0.5017, 0.6117], ["Ga", 0.6664, 0.8343, 0.6043], ["Ga", 0.5079, 0.0044, 0.6113], ["Ga", 0.667, 0.3323, 0.6147], ["Ga", 0.8313, 0.6663, 0.6132], ["Ga", 0.8361, 0.1733, 0.6114], ["N", 0.166, 0.6677, 0.5986], ["N", 0.3392, 0.0028, 0.597], ["N", 0.1648, 0.1659, 0.5986], ["N", 0.331, 0.4977, 0.5977], ["N", 0.4989, 0.833, 0.5968], ["N", 0.502, 0.3352, 0.5982], ["N", 0.666, 0.6668, 0.5971], ["N", 0.8356, 0.0024, 0.5981], ["N", 0.67, 0.1716, 0.5973], ["N", 0.8316, 0.4996, 0.5995], ["N", 0.9998, 0.8331, 0.5985], ["N", 0.0035, 0.3408, 0.5989], ["Ga", 0.1652, 0.6654, 0.5561], ["Ga", 0.3337, 0.9986, 0.5544], ["Ga", 0.1648, 0.1669, 0.5551], ["Ga", 0.3325, 0.4994, 0.5556], ["Ga", 0.4982, 0.833, 0.5543], ["Ga", 0.5028, 0.3351, 0.555], ["Ga", 0.667, 0.665, 0.5545], ["Ga", 0.8354, 0.0022, 0.5548], ["Ga", 0.6674, 0.1682, 0.5554], ["Ga", 0.834, 0.4996, 0.5568], ["Ga", 0.9996, 0.8329, 0.5559], ["Ga", 0.0013, 0.3362, 0.5564], ["N", 0.0, 0.5, 0.5415], ["N", 0.1667, 0.8333, 0.5415], ["N", 0.0, 0.0, 0.5415], ["N", 0.1667, 0.3333, 0.5415], ["N", 0.3333, 0.6667, 0.5415], ["N", 0.3333, 0.1667, 0.5415], ["N", 0.5, 0.5, 0.5415], ["N", 0.6667, 0.8333, 0.5415], ["N", 0.5, 0.0, 0.5415], ["N", 0.6667, 0.3333, 0.5415], ["N", 0.8333, 0.6667, 0.5415], ["N", 0.8333, 0.1667, 0.5415], ["Ga", 0.0, 0.5, 0.4988], ["Ga", 0.1667, 0.8333, 0.4988], ["Ga", 0.0, 0.0, 0.4988], ["Ga", 0.1667, 0.3333, 0.4988], ["Ga", 0.3333, 0.6667, 0.4988], ["Ga", 0.3333, 0.1667, 0.4988], ["Ga", 0.5, 0.5, 0.4988], ["Ga", 0.6667, 0.8333, 0.4988], ["Ga", 0.5, 0.0, 0.4988], ["Ga", 0.6667, 0.3333, 0.4988], ["Ga", 0.8333, 0.6667, 0.4988], ["Ga", 0.8333, 0.1667, 0.4988], ["N", 0.1667, 0.6667, 0.4848], ["N", 0.3333, 1.0, 0.4848], ["N", 0.1667, 0.1667, 0.4848], ["N", 0.3333, 0.5, 0.4848], ["N", 0.5, 0.8333, 0.4848], ["N", 0.5, 0.3333, 0.4848], ["N", 0.6667, 0.6667, 0.4848], ["N", 0.8333, 1.0, 0.4848], ["N", 0.6667, 0.1667, 0.4848], ["N", 0.8333, 0.5, 0.4848], ["N", 0.0, 0.8333, 0.4848], ["N", 1.0, 0.3333, 0.4848], ["Ga", 0.1667, 0.6667, 0.4421], ["Ga", 0.3333, 1.0, 0.4421], ["Ga", 0.1667, 0.1667, 0.4421], ["Ga", 0.3333, 0.5, 0.4421], ["Ga", 0.5, 0.8333, 0.4421], ["Ga", 0.5, 0.3333, 0.4421], ["Ga", 0.6667, 0.6667, 0.4421], ["Ga", 0.8333, 1.0, 0.4421], ["Ga", 0.6667, 0.1667, 0.4421], ["Ga", 0.8333, 0.5, 0.4421], ["Ga", 0.0, 0.8333, 0.4421], ["Ga", 1.0, 0.3333, 0.4421], ["N", 0.0, 0.5, 0.4281], ["N", 0.1667, 0.8333, 0.4281], ["N", 0.0, 0.0, 0.4281], ["N", 0.1667, 0.3333, 0.4281], ["N", 0.3333, 0.6667, 0.4281], ["N", 0.3333, 0.1667, 0.4281], ["N", 0.5, 0.5, 0.4281], ["N", 0.6667, 0.8333, 0.4281], ["N", 0.5, 0.0, 0.4281], ["N", 0.6667, 0.3333, 0.4281], ["N", 0.8333, 0.6667, 0.4281], ["N", 0.8333, 0.1667, 0.4281], ["Ga", 0.0, 0.5, 0.3854], ["Ga", 0.1667, 0.8333, 0.3854], ["Ga", 0.0, 0.0, 0.3854], ["Ga", 0.1667, 0.3333, 0.3854], ["Ga", 0.3333, 0.6667, 0.3854], ["Ga", 0.3333, 0.1667, 0.3854], ["Ga", 0.5, 0.5, 0.3854], ["Ga", 0.6667, 0.8333, 0.3854], ["Ga", 0.5, 0.0, 0.3854], ["Ga", 0.6667, 0.3333, 0.3854], ["Ga", 0.8333, 0.6667, 0.3854], ["Ga", 0.8333, 0.1667, 0.3854], ["N", 0.1667, 0.6667, 0.3715], ["N", 0.3333, 1.0, 0.3715], ["N", 0.1667, 0.1667, 0.3715], ["N", 0.3333, 0.5, 0.3715], ["N", 0.5, 0.8333, 0.3715], ["N", 0.5, 0.3333, 0.3715], ["N", 0.6667, 0.6667, 0.3715], ["N", 0.8333, 1.0, 0.3715], ["N", 0.6667, 0.1667, 0.3715], ["N", 0.8333, 0.5, 0.3715], ["N", 0.0, 0.8333, 0.3715], ["N", 1.0, 0.3333, 0.3715], ["H", 0.3333, 1.0, 0.3492], ["H", 0.1667, 0.1667, 0.3492], ["H", 0.3333, 0.5, 0.3492], ["H", 0.5, 0.8333, 0.3492], ["H", 0.6667, 0.6667, 0.3492], ["H", 0.6667, 0.1667, 0.3492], ["H", 0.8333, 0.5, 0.3492], ["H", 0.0, 0.8333, 0.3492], ["H", 1.0, 0.3333, 0.3492], ["Ga", 0.0015, 0.4991, 0.0001], ["Ga", 0.1666, 0.8321, 0.001], ["Ga", 0.0037, 0.9996, 0.0003], ["Ga", 0.1677, 0.3281, 0.9957], ["Ga", 0.3263, 0.6612, 0.0014], ["Ga", 0.3351, 0.1663, 0.9987], ["Ga", 0.4994, 0.4998, 0.9988], ["Ga", 0.6581, 0.8254, 0.9996], ["Ga", 0.5014, 0.9983, 0.0003], ["Ga", 0.6668, 0.3344, 0.0018], ["Ga", 0.8342, 0.6692, 0.0008], ["Ga", 0.8351, 0.169, 0.0007], ["N", 0.1632, 0.6655, 0.015], ["N", 0.3357, 0.0005, 0.0138], ["N", 0.1692, 0.1669, 0.013], ["N", 0.3302, 0.495, 0.0131], ["N", 0.4959, 0.8298, 0.0142], ["N", 0.4994, 0.3325, 0.014], ["N", 0.6657, 0.6655, 0.014], ["N", 0.8305, 0.9962, 0.0124], ["N", 0.6667, 0.1665, 0.0142], ["N", 0.8342, 0.5004, 0.014], ["N", 0.0008, 0.8338, 0.015], ["N", 0.004, 0.3324, 0.0132], ["Ga", 0.1661, 0.6666, 0.0571], ["Ga", 0.3339, 0.0006, 0.0564], ["Ga", 0.1676, 0.1677, 0.0559], ["Ga", 0.3325, 0.4982, 0.0559], ["Ga", 0.4995, 0.8328, 0.0568], ["Ga", 0.4994, 0.3331, 0.0564], ["Ga", 0.6663, 0.6663, 0.0565], ["Ga", 0.8329, 0.9991, 0.056], ["Ga", 0.6666, 0.1665, 0.0568], ["Ga", 0.8341, 0.5004, 0.0567], ["Ga", 0.0003, 0.8336, 0.057], ["Ga", 0.0017, 0.3335, 0.056], ["N", 0.0, 0.5, 0.0706], ["N", 0.1667, 0.8333, 0.0706], ["N", 0.0, 0.0, 0.0706], ["N", 0.1667, 0.3333, 0.0706], ["N", 0.3333, 0.6667, 0.0706], ["N", 0.3333, 0.1667, 0.0706], ["N", 0.5, 0.5, 0.0706], ["N", 0.6667, 0.8333, 0.0706], ["N", 0.5, 0.0, 0.0706], ["N", 0.6667, 0.3333, 0.0706], ["N", 0.8333, 0.6667, 0.0706], ["N", 0.8333, 0.1667, 0.0706], ["Ga", 0.0, 0.5, 0.1133], ["Ga", 0.1667, 0.8333, 0.1133], ["Ga", 0.0, 0.0, 0.1133], ["Ga", 0.1667, 0.3333, 0.1133], ["Ga", 0.3333, 0.6667, 0.1133], ["Ga", 0.3333, 0.1667, 0.1133], ["Ga", 0.5, 0.5, 0.1133], ["Ga", 0.6667, 0.8333, 0.1133], ["Ga", 0.5, 0.0, 0.1133], ["Ga", 0.6667, 0.3333, 0.1133], ["Ga", 0.8333, 0.6667, 0.1133], ["Ga", 0.8333, 0.1667, 0.1133], ["N", 0.1667, 0.6667, 0.1273], ["N", 0.3333, 1.0, 0.1273], ["N", 0.1667, 0.1667, 0.1273], ["N", 0.3333, 0.5, 0.1273], ["N", 0.5, 0.8333, 0.1273], ["N", 0.5, 0.3333, 0.1273], ["N", 0.6667, 0.6667, 0.1273], ["N", 0.8333, 1.0, 0.1273], ["N", 0.6667, 0.1667, 0.1273], ["N", 0.8333, 0.5, 0.1273], ["N", 0.0, 0.8333, 0.1273], ["N", 1.0, 0.3333, 0.1273], ["Ga", 0.1667, 0.6667, 0.17], ["Ga", 0.3333, 1.0, 0.17], ["Ga", 0.1667, 0.1667, 0.17], ["Ga", 0.3333, 0.5, 0.17], ["Ga", 0.5, 0.8333, 0.17], ["Ga", 0.5, 0.3333, 0.17], ["Ga", 0.6667, 0.6667, 0.17], ["Ga", 0.8333, 1.0, 0.17], ["Ga", 0.6667, 0.1667, 0.17], ["Ga", 0.8333, 0.5, 0.17], ["Ga", 0.0, 0.8333, 0.17], ["Ga", 1.0, 0.3333, 0.17], ["N", 0.0, 0.5, 0.1839], ["N", 0.1667, 0.8333, 0.1839], ["N", 0.0, 0.0, 0.1839], ["N", 0.1667, 0.3333, 0.1839], ["N", 0.3333, 0.6667, 0.1839], ["N", 0.3333, 0.1667, 0.1839], ["N", 0.5, 0.5, 0.1839], ["N", 0.6667, 0.8333, 0.1839], ["N", 0.5, 0.0, 0.1839], ["N", 0.6667, 0.3333, 0.1839], ["N", 0.8333, 0.6667, 0.1839], ["N", 0.8333, 0.1667, 0.1839], ["Ga", 0.0, 0.5, 0.2266], ["Ga", 0.1667, 0.8333, 0.2266], ["Ga", 0.0, 0.0, 0.2266], ["Ga", 0.1667, 0.3333, 0.2266], ["Ga", 0.3333, 0.6667, 0.2266], ["Ga", 0.3333, 0.1667, 0.2266], ["Ga", 0.5, 0.5, 0.2266], ["Ga", 0.6667, 0.8333, 0.2266], ["Ga", 0.5, 0.0, 0.2266], ["Ga", 0.6667, 0.3333, 0.2266], ["Ga", 0.8333, 0.6667, 0.2266], ["Ga", 0.8333, 0.1667, 0.2266], ["N", 0.1667, 0.6667, 0.2406], ["N", 0.3333, 1.0, 0.2406], ["N", 0.1667, 0.1667, 0.2406], ["N", 0.3333, 0.5, 0.2406], ["N", 0.5, 0.8333, 0.2406], ["N", 0.5, 0.3333, 0.2406], ["N", 0.6667, 0.6667, 0.2406], ["N", 0.8333, 1.0, 0.2406], ["N", 0.6667, 0.1667, 0.2406], ["N", 0.8333, 0.5, 0.2406], ["N", 0.0, 0.8333, 0.2406], ["N", 1.0, 0.3333, 0.2406], ["H", 0.3333, 1.0, 0.2628], ["H", 0.1667, 0.1667, 0.2628], ["H", 0.3333, 0.5, 0.2628], ["H", 0.5, 0.8333, 0.2628], ["H", 0.6667, 0.6667, 0.2628], ["H", 0.6667, 0.1667, 0.2628], ["H", 0.8333, 0.5, 0.2628], ["H", 0.0, 0.8333, 0.2628], ["H", 1.0, 0.3333, 0.2628], ["O", 0.2998, 0.6509, 0.9617], ["O", 0.1748, 0.814, 0.8258], ["Y", 0.4889, 0.5309, 0.883], ["Sc", 0.9749, 0.5263, 0.6989], ["O", 0.1354, 0.5339, 0.8088], ["O", 0.0664, 0.5727, 0.8632], ["Y", 0.4938, 0.5498, 0.7529], ["Y", 0.6821, 0.5706, 0.8172], ["Sc", 0.8485, 0.8423, 0.8682], ["Sc", 0.9169, 0.2552, 0.73], ["Sc", 0.85, 0.2278, 0.8826], ["O", 0.378, 0.6057, 0.9089], ["Y", 0.8865, 0.7681, 0.7472], ["O", 0.6501, 0.316, 0.6548], ["O", 0.4488, 0.8347, 0.8194], ["O", 0.6325, 0.8152, 0.9585], ["O", 0.6762, 0.3407, 0.96], ["O", 0.8093, 0.4735, 0.8328], ["O", 0.8394, 0.3659, 0.9078], ["O", 0.3543, 0.1696, 0.958], ["O", 0.2302, 0.159, 0.8635], ["Sc", 0.5263, 0.0073, 0.8818], ["O", 0.7085, 0.0496, 0.9054], ["O", 0.9347, 0.2479, 0.7732], ["Sc", 0.1133, 0.4194, 0.8502], ["Sc", 0.3666, 0.6318, 0.8139], ["Sc", 0.2853, 0.2745, 0.8295], ["O", 0.0681, 0.3074, 0.8922], ["O", 0.2752, 0.1056, 0.805], ["O", 0.1247, 0.2899, 0.8153], ["O", 0.8104, 0.3257, 0.7059], ["O", 0.8077, 0.0786, 0.7026], ["O", 0.5061, 0.4935, 0.9596], ["Sc", 0.9332, 0.1248, 0.808], ["Sc", 0.3394, 0.9952, 0.938], ["Sc", 0.1433, 0.3998, 0.7767], ["O", 0.8604, 0.6228, 0.7088], ["O", 0.4045, 0.7051, 0.7097], ["O", 0.9802, 0.6706, 0.91], ["Sc", 0.9894, 0.1537, 0.6744], ["Y", 0.1568, 0.1223, 0.7419], ["Sc", 0.4502, 0.7655, 0.9362], ["O", 0.5945, 0.9503, 0.7575], ["O", 0.997, 0.9977, 0.6537], ["O", 0.3269, 0.5898, 0.7704], ["O", 0.9254, 0.9439, 0.9055], ["O", 0.8447, 0.1787, 0.6508], ["O", 0.9261, 0.9807, 0.8369], ["Y", 0.8169, 0.984, 0.9407], ["Y", 0.0548, 0.9191, 0.8132], ["O", 0.5075, 0.1462, 0.9104], ["O", 0.5341, 0.143, 0.7893], ["Sc", 0.3629, 0.9613, 0.811], ["O", 0.071, 0.4751, 0.7352], ["O", 0.8226, 0.1649, 0.9602], ["O", 0.3856, 0.3184, 0.9032], ["O", 0.5013, 0.5038, 0.651], ["Y", 0.1534, 0.4739, 0.9316], ["Y", 0.0117, 0.8153, 0.6775], ["O", 0.3682, 0.8559, 0.9068], ["Sc", 0.0146, 0.8388, 0.9369], ["O", 0.3093, 0.8838, 0.7675], ["O", 0.0308, 0.9294, 0.7175], ["O", 0.8151, 0.6739, 0.6525], ["Y", 0.1741, 0.8091, 0.877], ["Y", 0.3419, 0.5013, 0.6793], ["Sc", 0.4369, 0.2563, 0.7783], ["O", 0.6896, 0.7504, 0.7409], ["O", 0.4973, 0.3631, 0.8402], ["O", 0.8563, 0.6798, 0.9608], ["O", 0.5161, 0.0097, 0.7059], ["Y", 0.1597, 0.1649, 0.9102], ["Y", 0.7246, 0.2476, 0.8182], ["Y", 0.6601, 0.4962, 0.6803], ["O", 0.5108, 0.9993, 0.959], ["O", 0.3284, 0.4896, 0.8461], ["O", 0.0848, 0.2383, 0.7141], ["Sc", 0.8494, 0.5315, 0.8784], ["O", 0.1848, 0.9706, 0.9095], ["O", 0.1634, 0.3228, 0.654], ["O", 0.1605, 0.3136, 0.9548], ["O", 0.3788, 0.0102, 0.8569], ["O", 0.1731, 0.8512, 0.9611], ["O", 0.5977, 0.4528, 0.7768], ["O", 0.5324, 0.0018, 0.6501], ["O", 0.9475, 0.7431, 0.8551], ["Sc", 0.6173, 0.8794, 0.7945], ["O", 0.7322, 0.0517, 0.814], ["O", 0.3465, 0.6681, 0.6509], ["O", 0.1971, 0.8746, 0.6503], ["O", 0.9148, 0.2749, 0.8415], ["O", 0.0036, 0.9957, 0.9599], ["Sc", 0.6858, 0.164, 0.677], ["O", 0.6771, 0.4886, 0.9036], ["Y", 0.2469, 0.6934, 0.7416], ["Sc", 0.0143, 0.6175, 0.8212], ["Sc", 0.4416, 0.2121, 0.8724], ["O", 0.9905, 0.0019, 0.776], ["O", 0.9988, 0.5302, 0.6563], ["Sc", 0.4715, 0.0396, 0.7474], ["Y", 0.3481, 0.8396, 0.6755], ["O", 0.3768, 0.1556, 0.7413], ["O", 0.9164, 0.7042, 0.7925], ["O", 0.6625, 0.6859, 0.8575], ["O", 0.5626, 0.6737, 0.7993], ["O", 0.1503, 0.7331, 0.7036], ["O", 0.999, 0.4952, 0.9597], ["Sc", 0.8505, 0.5168, 0.9402], ["Sc", 0.513, 0.3535, 0.9378], ["O", 0.2941, 0.3311, 0.7696], ["Y", 0.6291, 0.8833, 0.7174], ["Sc", 0.6743, 0.1784, 0.9383], ["O", 0.6529, 0.1924, 0.8614], ["O", 0.4874, 0.4777, 0.7085]]}, "structure_after_r2scan": {"lattice_angstrom": [[9.567, 5.524, 0.0], [-9.567, 5.524, 0.0], [0.0, 0.0, 45.84]], "sites_fractional": [["Ga", 0.0009, 0.507, 0.618], ["Ga", 0.1705, 0.8374, 0.6119], ["Ga", 0.0004, 0.9977, 0.6131], ["Ga", 0.167, 0.3361, 0.6131], ["Ga", 0.3322, 0.6643, 0.6116], ["Ga", 0.3345, 0.1675, 0.6052], ["Ga", 0.4985, 0.5011, 0.6124], ["Ga", 0.6669, 0.8348, 0.6047], ["Ga", 0.509, 0.0047, 0.6118], ["Ga", 0.6671, 0.3326, 0.6149], ["Ga", 0.8321, 0.6675, 0.6136], ["Ga", 0.8365, 0.1741, 0.6114], ["N", 0.1664, 0.6684, 0.5988], ["N", 0.3399, 0.0031, 0.5973], ["N", 0.1656, 0.1661, 0.5982], ["N", 0.3332, 0.4988, 0.5976], ["N", 0.4994, 0.8334, 0.597], ["N", 0.5024, 0.3354, 0.5983], ["N", 0.6663, 0.667, 0.5976], ["N", 0.8359, 0.0031, 0.5981], ["N", 0.6702, 0.1719, 0.5975], ["N", 0.8325, 0.5006, 0.6], ["N", 0.0003, 0.8332, 0.5984], ["N", 0.0039, 0.3422, 0.599], ["Ga", 0.1651, 0.6654, 0.5564], ["Ga", 0.334, 0.9987, 0.5547], ["Ga", 0.1651, 0.1671, 0.5551], ["Ga", 0.333, 0.4996, 0.5556], ["Ga", 0.4981, 0.833, 0.5545], ["Ga", 0.5027, 0.3351, 0.5552], ["Ga", 0.6671, 0.6651, 0.5549], ["Ga", 0.8353, 0.0023, 0.5549], ["Ga", 0.6673, 0.1682, 0.5556], ["Ga", 0.8342, 0.4997, 0.5572], ["Ga", 0.9997, 0.8327, 0.556], ["Ga", 0.0012, 0.3366, 0.5565], ["N", 0.0, 0.5, 0.5415], ["N", 0.1667, 0.8333, 0.5415], ["N", 0.0, 0.0, 0.5415], ["N", 0.1667, 0.3333, 0.5415], ["N", 0.3333, 0.6667, 0.5415], ["N", 0.3333, 0.1667, 0.5415], ["N", 0.5, 0.5, 0.5415], ["N", 0.6667, 0.8333, 0.5415], ["N", 0.5, 0.0, 0.5415], ["N", 0.6667, 0.3333, 0.5415], ["N", 0.8333, 0.6667, 0.5415], ["N", 0.8333, 0.1667, 0.5415], ["Ga", 0.0, 0.5, 0.4988], ["Ga", 0.1667, 0.8333, 0.4988], ["Ga", 0.0, 0.0, 0.4988], ["Ga", 0.1667, 0.3333, 0.4988], ["Ga", 0.3333, 0.6667, 0.4988], ["Ga", 0.3333, 0.1667, 0.4988], ["Ga", 0.5, 0.5, 0.4988], ["Ga", 0.6667, 0.8333, 0.4988], ["Ga", 0.5, 0.0, 0.4988], ["Ga", 0.6667, 0.3333, 0.4988], ["Ga", 0.8333, 0.6667, 0.4988], ["Ga", 0.8333, 0.1667, 0.4988], ["N", 0.1667, 0.6667, 0.4848], ["N", 0.3333, 1.0, 0.4848], ["N", 0.1667, 0.1667, 0.4848], ["N", 0.3333, 0.5, 0.4848], ["N", 0.5, 0.8333, 0.4848], ["N", 0.5, 0.3333, 0.4848], ["N", 0.6667, 0.6667, 0.4848], ["N", 0.8333, 1.0, 0.4848], ["N", 0.6667, 0.1667, 0.4848], ["N", 0.8333, 0.5, 0.4848], ["N", 0.0, 0.8333, 0.4848], ["N", 1.0, 0.3333, 0.4848], ["Ga", 0.1667, 0.6667, 0.4421], ["Ga", 0.3333, 1.0, 0.4421], ["Ga", 0.1667, 0.1667, 0.4421], ["Ga", 0.3333, 0.5, 0.4421], ["Ga", 0.5, 0.8333, 0.4421], ["Ga", 0.5, 0.3333, 0.4421], ["Ga", 0.6667, 0.6667, 0.4421], ["Ga", 0.8333, 1.0, 0.4421], ["Ga", 0.6667, 0.1667, 0.4421], ["Ga", 0.8333, 0.5, 0.4421], ["Ga", 0.0, 0.8333, 0.4421], ["Ga", 1.0, 0.3333, 0.4421], ["N", 0.0, 0.5, 0.4281], ["N", 0.1667, 0.8333, 0.4281], ["N", 0.0, 0.0, 0.4281], ["N", 0.1667, 0.3333, 0.4281], ["N", 0.3333, 0.6667, 0.4281], ["N", 0.3333, 0.1667, 0.4281], ["N", 0.5, 0.5, 0.4281], ["N", 0.6667, 0.8333, 0.4281], ["N", 0.5, 0.0, 0.4281], ["N", 0.6667, 0.3333, 0.4281], ["N", 0.8333, 0.6667, 0.4281], ["N", 0.8333, 0.1667, 0.4281], ["Ga", 0.0, 0.5, 0.3854], ["Ga", 0.1667, 0.8333, 0.3854], ["Ga", 0.0, 0.0, 0.3854], ["Ga", 0.1667, 0.3333, 0.3854], ["Ga", 0.3333, 0.6667, 0.3854], ["Ga", 0.3333, 0.1667, 0.3854], ["Ga", 0.5, 0.5, 0.3854], ["Ga", 0.6667, 0.8333, 0.3854], ["Ga", 0.5, 0.0, 0.3854], ["Ga", 0.6667, 0.3333, 0.3854], ["Ga", 0.8333, 0.6667, 0.3854], ["Ga", 0.8333, 0.1667, 0.3854], ["N", 0.1667, 0.6667, 0.3715], ["N", 0.3333, 1.0, 0.3715], ["N", 0.1667, 0.1667, 0.3715], ["N", 0.3333, 0.5, 0.3715], ["N", 0.5, 0.8333, 0.3715], ["N", 0.5, 0.3333, 0.3715], ["N", 0.6667, 0.6667, 0.3715], ["N", 0.8333, 1.0, 0.3715], ["N", 0.6667, 0.1667, 0.3715], ["N", 0.8333, 0.5, 0.3715], ["N", 0.0, 0.8333, 0.3715], ["N", 1.0, 0.3333, 0.3715], ["H", 0.3333, 1.0, 0.3492], ["H", 0.1667, 0.1667, 0.3492], ["H", 0.3333, 0.5, 0.3492], ["H", 0.5, 0.8333, 0.3492], ["H", 0.6667, 0.6667, 0.3492], ["H", 0.6667, 0.1667, 0.3492], ["H", 0.8333, 0.5, 0.3492], ["H", 0.0, 0.8333, 0.3492], ["H", 1.0, 0.3333, 0.3492], ["Ga", 0.0001, 0.4984, 0.9999], ["Ga", 0.1658, 0.8317, 0.0013], ["Ga", 0.0034, 0.9997, 0.0002], ["Ga", 0.167, 0.3285, 0.9958], ["Ga", 0.3249, 0.6602, 0.0015], ["Ga", 0.3348, 0.1655, 0.9992], ["Ga", 0.4987, 0.4991, 0.9993], ["Ga", 0.6567, 0.8244, 0.0], ["Ga", 0.5007, 0.9976, 0.0004], ["Ga", 0.666, 0.3331, 0.002], ["Ga", 0.8337, 0.669, 0.0011], ["Ga", 0.8345, 0.1681, 0.0007], ["N", 0.1619, 0.6646, 0.0151], ["N", 0.335, 0.9995, 0.0141], ["N", 0.1688, 0.1669, 0.0131], ["N", 0.3295, 0.4945, 0.0133], ["N", 0.4945, 0.8288, 0.0143], ["N", 0.4992, 0.332, 0.0143], ["N", 0.6652, 0.665, 0.0142], ["N", 0.8299, 0.9955, 0.0125], ["N", 0.6665, 0.1657, 0.0144], ["N", 0.8335, 0.5, 0.0142], ["N", 0.0004, 0.8341, 0.015], ["N", 0.0034, 0.3321, 0.0132], ["Ga", 0.1658, 0.6665, 0.057], ["Ga", 0.3338, 0.0005, 0.0565], ["Ga", 0.1674, 0.1678, 0.0559], ["Ga", 0.3323, 0.4982, 0.0559], ["Ga", 0.4992, 0.8328, 0.0567], ["Ga", 0.4995, 0.3332, 0.0565], ["Ga", 0.6662, 0.6662, 0.0566], ["Ga", 0.8328, 0.999, 0.0559], ["Ga", 0.6665, 0.1664, 0.0568], ["Ga", 0.8339, 0.5004, 0.0567], ["Ga", 0.0002, 0.8337, 0.0569], ["Ga", 0.0017, 0.3336, 0.0559], ["N", 0.0, 0.5, 0.0706], ["N", 0.1667, 0.8333, 0.0706], ["N", 0.0, 0.0, 0.0706], ["N", 0.1667, 0.3333, 0.0706], ["N", 0.3333, 0.6667, 0.0706], ["N", 0.3333, 0.1667, 0.0706], ["N", 0.5, 0.5, 0.0706], ["N", 0.6667, 0.8333, 0.0706], ["N", 0.5, 0.0, 0.0706], ["N", 0.6667, 0.3333, 0.0706], ["N", 0.8333, 0.6667, 0.0706], ["N", 0.8333, 0.1667, 0.0706], ["Ga", 0.0, 0.5, 0.1133], ["Ga", 0.1667, 0.8333, 0.1133], ["Ga", 0.0, 0.0, 0.1133], ["Ga", 0.1667, 0.3333, 0.1133], ["Ga", 0.3333, 0.6667, 0.1133], ["Ga", 0.3333, 0.1667, 0.1133], ["Ga", 0.5, 0.5, 0.1133], ["Ga", 0.6667, 0.8333, 0.1133], ["Ga", 0.5, 0.0, 0.1133], ["Ga", 0.6667, 0.3333, 0.1133], ["Ga", 0.8333, 0.6667, 0.1133], ["Ga", 0.8333, 0.1667, 0.1133], ["N", 0.1667, 0.6667, 0.1273], ["N", 0.3333, 1.0, 0.1273], ["N", 0.1667, 0.1667, 0.1273], ["N", 0.3333, 0.5, 0.1273], ["N", 0.5, 0.8333, 0.1273], ["N", 0.5, 0.3333, 0.1273], ["N", 0.6667, 0.6667, 0.1273], ["N", 0.8333, 1.0, 0.1273], ["N", 0.6667, 0.1667, 0.1273], ["N", 0.8333, 0.5, 0.1273], ["N", 0.0, 0.8333, 0.1273], ["N", 1.0, 0.3333, 0.1273], ["Ga", 0.1667, 0.6667, 0.17], ["Ga", 0.3333, 1.0, 0.17], ["Ga", 0.1667, 0.1667, 0.17], ["Ga", 0.3333, 0.5, 0.17], ["Ga", 0.5, 0.8333, 0.17], ["Ga", 0.5, 0.3333, 0.17], ["Ga", 0.6667, 0.6667, 0.17], ["Ga", 0.8333, 1.0, 0.17], ["Ga", 0.6667, 0.1667, 0.17], ["Ga", 0.8333, 0.5, 0.17], ["Ga", 0.0, 0.8333, 0.17], ["Ga", 1.0, 0.3333, 0.17], ["N", 0.0, 0.5, 0.1839], ["N", 0.1667, 0.8333, 0.1839], ["N", 0.0, 0.0, 0.1839], ["N", 0.1667, 0.3333, 0.1839], ["N", 0.3333, 0.6667, 0.1839], ["N", 0.3333, 0.1667, 0.1839], ["N", 0.5, 0.5, 0.1839], ["N", 0.6667, 0.8333, 0.1839], ["N", 0.5, 0.0, 0.1839], ["N", 0.6667, 0.3333, 0.1839], ["N", 0.8333, 0.6667, 0.1839], ["N", 0.8333, 0.1667, 0.1839], ["Ga", 0.0, 0.5, 0.2266], ["Ga", 0.1667, 0.8333, 0.2266], ["Ga", 0.0, 0.0, 0.2266], ["Ga", 0.1667, 0.3333, 0.2266], ["Ga", 0.3333, 0.6667, 0.2266], ["Ga", 0.3333, 0.1667, 0.2266], ["Ga", 0.5, 0.5, 0.2266], ["Ga", 0.6667, 0.8333, 0.2266], ["Ga", 0.5, 0.0, 0.2266], ["Ga", 0.6667, 0.3333, 0.2266], ["Ga", 0.8333, 0.6667, 0.2266], ["Ga", 0.8333, 0.1667, 0.2266], ["N", 0.1667, 0.6667, 0.2406], ["N", 0.3333, 1.0, 0.2406], ["N", 0.1667, 0.1667, 0.2406], ["N", 0.3333, 0.5, 0.2406], ["N", 0.5, 0.8333, 0.2406], ["N", 0.5, 0.3333, 0.2406], ["N", 0.6667, 0.6667, 0.2406], ["N", 0.8333, 1.0, 0.2406], ["N", 0.6667, 0.1667, 0.2406], ["N", 0.8333, 0.5, 0.2406], ["N", 0.0, 0.8333, 0.2406], ["N", 1.0, 0.3333, 0.2406], ["H", 0.3333, 1.0, 0.2628], ["H", 0.1667, 0.1667, 0.2628], ["H", 0.3333, 0.5, 0.2628], ["H", 0.5, 0.8333, 0.2628], ["H", 0.6667, 0.6667, 0.2628], ["H", 0.6667, 0.1667, 0.2628], ["H", 0.8333, 0.5, 0.2628], ["H", 0.0, 0.8333, 0.2628], ["H", 1.0, 0.3333, 0.2628], ["O", 0.2944, 0.6458, 0.962], ["O", 0.1749, 0.8068, 0.8272], ["Y", 0.4813, 0.5201, 0.8833], ["Sc", 0.9812, 0.5404, 0.7005], ["O", 0.1305, 0.5299, 0.8098], ["O", 0.0572, 0.563, 0.8643], ["Y", 0.4973, 0.5531, 0.7555], ["Y", 0.681, 0.5685, 0.819], ["Sc", 0.8472, 0.8389, 0.8683], ["Sc", 0.9343, 0.2695, 0.7271], ["Sc", 0.8424, 0.2179, 0.8817], ["O", 0.3708, 0.5969, 0.9094], ["Y", 0.8894, 0.7831, 0.7495], ["O", 0.6504, 0.3168, 0.655], ["O", 0.4609, 0.8442, 0.8189], ["O", 0.6285, 0.813, 0.9593], ["O", 0.6735, 0.3368, 0.9605], ["O", 0.8035, 0.4652, 0.8341], ["O", 0.8322, 0.3568, 0.9074], ["O", 0.3548, 0.1672, 0.959], ["O", 0.2156, 0.1553, 0.8644], ["Sc", 0.5191, 0.9988, 0.8827], ["O", 0.7039, 0.0436, 0.906], ["O", 0.9835, 0.2253, 0.7653], ["Sc", 0.1047, 0.412, 0.8499], ["Sc", 0.3679, 0.6383, 0.8159], ["Sc", 0.2831, 0.277, 0.831], ["O", 0.0592, 0.3005, 0.8923], ["O", 0.2792, 0.1114, 0.8078], ["O", 0.1226, 0.2875, 0.8154], ["O", 0.8162, 0.338, 0.7055], ["O", 0.8086, 0.0853, 0.7036], ["O", 0.5047, 0.4919, 0.9602], ["Sc", 0.9355, 0.1175, 0.8054], ["Sc", 0.3375, 0.9929, 0.9386], ["Sc", 0.1517, 0.406, 0.7774], ["O", 0.8633, 0.6354, 0.7101], ["O", 0.4049, 0.7069, 0.7079], ["O", 0.9776, 0.6671, 0.9105], ["Sc", 0.9922, 0.1566, 0.6729], ["Y", 0.1416, 0.134, 0.7422], ["Sc", 0.4453, 0.7571, 0.9364], ["O", 0.5193, 0.8937, 0.7558], ["O", 0.9968, 0.998, 0.653], ["O", 0.3315, 0.5959, 0.772], ["O", 0.9216, 0.9388, 0.9059], ["O", 0.8448, 0.1801, 0.6508], ["O", 0.9073, 0.9667, 0.8348], ["Y", 0.8116, 0.9791, 0.9408], ["Y", 0.0577, 0.9165, 0.8149], ["O", 0.5043, 0.1416, 0.9103], ["O", 0.5255, 0.1375, 0.7873], ["Sc", 0.3609, 0.9572, 0.8113], ["O", 0.0758, 0.486, 0.7366], ["O", 0.8197, 0.1607, 0.9604], ["O", 0.3772, 0.3107, 0.9049], ["O", 0.5007, 0.4987, 0.6517], ["Y", 0.1453, 0.4711, 0.9311], ["Y", 0.0123, 0.8236, 0.6786], ["O", 0.3623, 0.8487, 0.9081], ["Sc", 0.0127, 0.8376, 0.937], ["O", 0.2816, 0.885, 0.7693], ["O", 0.0172, 0.9416, 0.717], ["O", 0.8169, 0.6788, 0.653], ["Y", 0.1693, 0.8017, 0.8782], ["Y", 0.3426, 0.5007, 0.68], ["Sc", 0.426, 0.2517, 0.7783], ["O", 0.6912, 0.7815, 0.75], ["O", 0.4906, 0.3625, 0.8451], ["O", 0.8546, 0.6797, 0.9612], ["O", 0.5186, 0.0183, 0.7065], ["Y", 0.1511, 0.1635, 0.9122], ["Y", 0.7165, 0.2389, 0.8177], ["Y", 0.6661, 0.5003, 0.6808], ["O", 0.5094, 0.9993, 0.9595], ["O", 0.3217, 0.4894, 0.8473], ["O", 0.1004, 0.2595, 0.7094], ["Sc", 0.8445, 0.5241, 0.8792], ["O", 0.1846, 0.9709, 0.9099], ["O", 0.1665, 0.3237, 0.6527], ["O", 0.1562, 0.3136, 0.955], ["O", 0.3703, 0.0015, 0.8581], ["O", 0.1707, 0.85, 0.9615], ["O", 0.5912, 0.4472, 0.7792], ["O", 0.5343, 0.0005, 0.6506], ["O", 0.9498, 0.7432, 0.8556], ["Sc", 0.6164, 0.8694, 0.7891], ["O", 0.7407, 0.0657, 0.7986], ["O", 0.344, 0.6649, 0.651], ["O", 0.1959, 0.8756, 0.6507], ["O", 0.9058, 0.2598, 0.8396], ["O", 0.0026, 0.9965, 0.9597], ["Sc", 0.6883, 0.1687, 0.6777], ["O", 0.6779, 0.4836, 0.9065], ["Y", 0.2613, 0.7065, 0.7431], ["Sc", 0.0101, 0.6141, 0.822], ["Sc", 0.4177, 0.1955, 0.8741], ["O", 0.9968, 0.9901, 0.7768], ["O", 0.0019, 0.5373, 0.6572], ["Sc", 0.449, 0.0347, 0.7471], ["Y", 0.347, 0.8385, 0.6752], ["O", 0.3556, 0.1508, 0.7413], ["O", 0.9114, 0.7014, 0.794], ["O", 0.6637, 0.676, 0.8604], ["O", 0.5572, 0.6672, 0.8026], ["O", 0.1566, 0.7452, 0.7052], ["O", 0.9928, 0.4917, 0.9598], ["Sc", 0.8431, 0.5151, 0.9403], ["Sc", 0.5104, 0.3505, 0.9386], ["O", 0.2982, 0.339, 0.7697], ["Y", 0.6218, 0.8852, 0.7174], ["Sc", 0.6739, 0.177, 0.938], ["O", 0.6508, 0.1697, 0.86], ["O", 0.5063, 0.5026, 0.7099]]}, "definitions": "The barrier for holes is the channel's valence edge less the insulator's, and that for electrons is the insulator's conduction edge less the channel's. By our own rule, the glass's valence edge passes over one filled level for every 20 anions, which in oxides usually puts it 0.2 to 0.7 eV under the highest, and with nitrogen can put it further. Its conduction edge passes over up to as many empty levels that are spread over fewer than ten atoms.", "run_times": ["r²SCAN and HSE06 on the channel's crystal (4 atoms): 11 s on 16 vCPUs (Intel Xeon).", "melt, quench and vibrations of the glass with PET-MAD, 6 runs (100 atoms): 2,386 to 2,491 s each on 4 vCPUs (AMD EPYC).", "r²SCAN relaxation of the glass in the DFT code, 6 runs (100 atoms): 140 to 402 s each on 16 vCPUs (AMD EPYC, Intel Xeon).", "levels of the glass in the DFT code, once with HSE06 and twice with dielectric-dependent PBE0, 6 runs (100 atoms): 221 to 456 s each on 16 vCPUs (AMD EPYC, Intel Xeon).", "melt and quench of the insulator on the channel with PET-MAD, 10 runs (282 atoms): 940 to 3,531 s each on 16 vCPUs (AMD EPYC, Intel Xeon).", "r²SCAN relaxation of the stack in the DFT code, 10 runs (372 atoms): 369 to 1,076 s each on 16 vCPUs (AMD EPYC, Intel Xeon)."]}